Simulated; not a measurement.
{"formula": "Mg6GeO8", "space_group": "Fm-3m", "property": "point defect", "of": {"defect": "Li on Mg's site"}, "method": {"name": "r²SCAN supercell at one k-point, searched from several starting structures in PBEsol, corrected for its size, and set against HSE06's band edges", "program": "VASP 6.6.1, with our DFT code for the band edges and the permittivity, and pydefect 0.10.1 for the correction", "known_error": "Twenty-four acceptors' levels were 0.26 eV from measured ones on average, and mostly too deep, and localised holes were up to 0.8 eV too deep; formation energies were 0.5 eV off for Schottky and Frenkel pairs, nearly all in halides, and a like calculation of neutral oxygen vacancies was 0.8 eV off."}, "notes": ["Charges from +1 to −1 were calculated, in a supercell of 90 atoms whose images lie 10.3 Å apart. There, at one mean-value k-point, away from Γ, VASP relaxed seven defect structures with PBEsol, and then, with r²SCAN, the best at each charge that the defect held. A relaxation stops, often at its first step in the second functional, once it is predicted to gain under 4 meV more in the first or 8 meV in the second, and that gain is counted. One that runs out of steps may have up to 50 meV left. The size correction (after Kumagai and Oba) uses a static permittivity of 8.7.", "The remaining notes are on the crystal's structure and ground state.", "The gap in r²SCAN is typically 20 to 30% too narrow, by our tests."], "caution": "Some of these results are doubtful; see the notes after them.", "structure": {"cell": {"a": 8.386}, "sites": [["Mg", "24d", 0, 0.25, 0.25], ["Ge", "4a", 0, 0, 0], ["O", "8c", 0.25, 0.25, 0.25], ["O", "24e", 0.2274, 0, 0]], "relaxed_in": "r²SCAN", "starting_structure": "a calculated one from the Alexandria database"}, "values": {"host_band_gap_eV": 6.18, "stable_charges": [0, -1], "further_charges_may_be_stable": true, "transition_levels": [{"charges": "0/-1", "above_valence_band_eV": 1.67, "below_conduction_band_eV": 4.51, "kind": "hole localised at the defect"}], "formation_energy_with_fermi_level_at_valence_band_top_eV": {"0": 1.57, "-1": 3.25}, "formation_energy_with_fermi_level_in_mid_gap_eV": 0.16, "growth_for_these_energies": {"favours_the_defect": "most", "chemical_potentials_from_elements_at_0_K_eV": {"Li": -2.87, "Mg": -4.85}, "in_equilibrium_with": ["the phases into which the crystal would decompose, in its place", "O₂ gas at 1000 K and 1 bar", "solid MgO from the Materials Project", "solid Li₂MgGeO₄ from the Materials Project"]}, "unpaired_electrons": {"0": 1, "-1": 0}, "capture_of_a_carrier": {"charge_before": 0, "captures": "electron", "zero_phonon_line_eV": 4.51, "relaxation_energy_eV": 1.39, "mean_phonon_energy_meV": 66, "huang_rhys_factor": 21.0, "classical_barrier_to_nonradiative_capture_eV": 1.75, "emission_peak_if_radiative_eV": 3.12, "emission_width_at_300_K_eV": 0.77}}, "ground_state": {"method": "r²SCAN", "program": "our DFT code", "energy_above_hull_meV_per_atom": 11, "magnetic_order": "none"}, "notes_on_the_results": {"notes": ["Aligned by the mean electrostatic potential, HSE06's valence-band top lies 0.83 eV below r²SCAN's, and its conduction-band bottom 0.21 eV above r²SCAN's, whose gap is 5.15 eV with the supercell's settings. Unless it is said below, a deep level stays put while those edges move, so its depth changes by that edge's shift.", "At the level (0/−1) the hole is localised on a pair of O that were 2.68 Å apart. Its energy is taken from the orbital that it empties, in the distorted cell with that orbital filled, since r²SCAN would spread it out, and moves with the valence-band top from r²SCAN to HSE06. It isn't known whether the defect can turn positive, since no starting structure put a second hole into the first one's distortion.", "At a charge of −1, it has 6 O at 2.13 to 2.18 Å, where Mg had 6 O at 2.10 Å. At a charge of 0 the defect has the localised hole. It is shared by two O, which close from 2.68 to 2.43 Å and hold 60% and 27% of its orbital.", "These energies put the crystal 11 meV per atom above its competing phases of other formulas, which is within the functional's error, so it is taken as level with them, which narrows the chemical potentials' range or fixes them.", "At a charge of 0 the defect can capture an electron from the conduction-band bottom, which frees 4.51 eV. The atoms then move, by 1.7 amu^½ Å in mass-weighted distance, and give 1.39 eV to phonons, so the emission peaks at 3.12 eV. Of that relaxation, 0.40 eV is the correction for the cell's size, mostly for the ions' polarisation beyond it. The motion and its forces are only those within the cell. By the forces that set off that motion, the phonons' mean energy is 66 meV, and so the Huang–Rhys factor is 21. That makes the band 0.71 eV wide at half its height in the cold, and 0.77 eV at 300 K. The two states' parabolas cross 1.8 eV up, which is the classical barrier to capture without light. Any error in HSE06's gap passes into these energies. Stiff modes rule the phonons' mean energy, so the Huang–Rhys factor is a lower bound. In our tests in GaN, this method's emission peaks were 0.15 to 0.9 eV too low.", "By this method a hole also traps itself in the perfect crystal, by 0.73 eV, so no more than the rest of its depth binds it to the defect.", "With the Fermi level at the valence-band top, the formation energy is 2.71 eV at a charge of +1. By these runs that charge is never stable, and in a larger cell the defect may not keep it.", "O₂ is taken as no richer than at 1000 K and 1 bar, and all else is at 0 K. With the Fermi level less than 2.94 eV below the conduction-band bottom its energy is below zero, so it would form until it had pushed the Fermi level back.", "Only the nearest neighbours are listed, so longer bonds may be left out. HSE06 often makes so wide a gap too narrow, by a few tenths of an eV or, in the widest, by over 2 eV, so levels may lie further from one edge or both than is given, and one just inside the true gap may be missed. The edges' error also passes into the formation energies of charged states, and of those with a shallow or localised carrier."]}, "run_times": {"this_property": ["Our DFT code, r²SCAN single point (15 atoms, 4×4×4 k-mesh): 4 s on 4 vCPUs (AMD EPYC).", "Our DFT code, HSE06 single point with band energies (15 atoms, 4×4×4 k-mesh, bands at 1 k-point): 19 s on 16 vCPUs (AMD EPYC).", "Our DFT code, r²SCAN single point with band energies (15 atoms, 5×5×5 k-mesh, bands at 4 k-points): 4 s on 4 vCPUs (AMD EPYC).", "Our DFT code, r²SCAN DFPT Γ-point phonons, permittivity and Born charges with their ground state (15 atoms, 4×4×4 k-mesh, further k-points of its own for the field's response): 16 s on 16 vCPUs (AMD EPYC).", "pydefect, finite-size charge corrections, 13 runs: 2 to 4 s each on 4 vCPUs (AMD EPYC), summing to 38 s.", "Its runs, timed or not, include those on the perfect crystal, and any on an element, but not those behind its hull of competing phases."]}}